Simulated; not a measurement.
{"formula": "Co28Ni", "space_group": "I-43m", "property": "magnetic moments under pressure", "method": {"name": "r²SCAN, from cells of slightly less and more volume with the shape and atoms relaxed, at 0 K", "program": "dft", "known_error": "In our tests of r²SCAN on three strongly magnetic metals, the net moment's fall with pressure was within 12% of the measured one in two of them, but three times too small in YFe₂, and in 29 crystals whose d ln m/d ln V was 1 or more, another meta-GGA found no magnetic order in half, and typically differed by a factor of two in the rest."}, "notes": ["The remaining notes are on the crystal's structure and ground state.", "r²SCAN puts the magnetic metals Cr, Fe and Co too low in energy beside many of their compounds, so one that has been made can seem unstable, most of all where that element is among its competing phases.", "r²SCAN can give a metal moments that are too large, or that the real one lacks, and can choose the wrong order."], "values": {"log_moment_slope_with_log_volume": 0.41, "hydrostatic_bulk_modulus_GPa": 222}, "structure": {"cell": {"a": 8.573}, "sites": [["Co", "8c", 0.1801, 0.1801, 0.1801], ["Co", "24g", 0.0907, 0.0907, 0.7184], ["Co", "24g", 0.1423, 0.1423, 0.4595], ["Ni", "2a", 0, 0, 0]], "relaxed_in": "r²SCAN", "starting_structure": "a calculated one from the Open Quantum Materials Database"}, "ground_state": {"method": "r²SCAN", "program": "dft", "energy_above_hull_meV_per_atom": 48, "magnetic_order": "ferromagnetic"}, "notes_on_the_results": {"notes": ["With 2% less and more volume (steps of 0.02 in ln V), and the shape and atoms relaxed, in the same magnetic order, the pressure changes by +4.63 and −4.24 GPa, which is a bulk modulus of 222 GPa.", "The integral of the spin density's size, which is 2.07 μB per atom, changes by −0.87% when squeezed and by +0.79% when stretched, so d ln m/d ln V is 0.41. The net moment changes by −0.316 and +0.257 μB per formula unit."]}, "run_times": {"this_property": ["r²SCAN relaxation in a fixed cell, 3 runs (29 atoms, 7×7×7 k-mesh, spin-polarised, 3 steps): 82 s to 2.1 min each on 16 vCPUs (Intel Xeon), summing to 4.8 min."]}}